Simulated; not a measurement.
{"formula": "Fe4GeAs3", "space_group": "Pm", "property": "magnetic ground state among collinear orders", "method": {"name": "r²SCAN", "program": "dft", "known_error": "On metals of V to Ni other than oxides and halides in our tests, it told rightly whether a magnet has a net moment or is an antiferromagnet in 82 of 96, made strong magnets' net moments 14% too large on average, and gave moments to 13 of 22 that have no magnetic order. Its competing phases and elements may have used any of our builds. Put on one zero, their energies agreed within 0.13 meV per atom in nine of ten, but about one magnetic run in fifty ended in another state."}, "notes": ["The moments are spins alone, and a site's is that within a sphere whose radius is about 0.4 of its atom's shortest bond.", "A label such as Fe1 counts that element's sites, in the structure's order.", "r²SCAN puts the magnetic metals Cr, Fe and Co too low in energy beside many of their compounds, so one that has been made can seem unstable, most of all where that element is among its competing phases.", "Plain r²SCAN's moments in the antiferromagnetic metals that we tested were about right where the measured ones are large, but 1 to 2 μB too high where those are about 2 μB or less. Plain r²SCAN also gives moments, small or large, to many metals that have no magnetic order."], "caution": "Some of these results are doubtful; see the notes after them.", "structure": {"cell": {"a": 5.494, "b": 3.378, "c": 6.017, "beta": 90.03}, "sites": [["Fe", "1a", 0, 0, 0], ["Fe", "1a", 0.4928, 0, 0.8922], ["Fe", "1b", 0.0066, 0.5, 0.386], ["Fe", "1b", 0.5043, 0.5, 0.4933], ["Ge", "1a", 0.8047, 0, 0.6169], ["As", "1a", 0.2989, 0, 0.2772], ["As", "1b", 0.1946, 0.5, 0.7658], ["As", "1b", 0.7055, 0.5, 0.1124]], "relaxed_in": "r²SCAN", "starting_structure": "a calculated one, made by putting other elements into a structure from the Materials Project or the Crystallography Open Database and relaxing it with the learned potential PET-OMat"}, "values": {"magnetic_order": "antiferromagnetic", "kind_of_order_is_decided_in_this_method": true, "net_moment_μB_per_formula_unit": 0.0, "site_moments_μB": {"Fe1": [2.07, -2.07], "Fe2": [2.16, -2.16], "Fe3": [1.97, -1.97], "Fe4": [2.11, -2.11], "Ge": [0.06, -0.06], "As2": [0.03, -0.03]}, "list_of_orders": [{"order": "the ground state's order (spins opposed in none of the Fe1–Fe3 pairs at 2.78 Å, none of the Fe1–Fe2 pairs at 2.79 Å, none of the Fe3–Fe4 pairs at 2.83 Å and all at 2.95 Å)", "energy_meV_per_magnetic_atom": -46}, {"order": "spins opposed in none of the Fe1–Fe3 pairs at 2.78 Å, all of the Fe1–Fe2 pairs at 2.79 Å, all of the Fe3–Fe4 pairs at 2.83 Å and none at 2.95 Å", "energy_meV_per_magnetic_atom": -44}, {"order": "spins opposed in none of the Fe1–Fe3 pairs at 2.78 Å, none of the Fe1–Fe2 pairs at 2.79 Å, all of the Fe3–Fe4 pairs at 2.83 Å and all at 2.95 Å", "energy_meV_per_magnetic_atom": -39}, {"order": "spins opposed in all of the Fe1–Fe3 pairs at 2.78 Å, none of the Fe1–Fe2 pairs at 2.79 Å, none of the Fe3–Fe4 pairs at 2.83 Å and all at 2.95 Å", "energy_meV_per_magnetic_atom": -23}, {"order": "parallel spins", "energy_meV_per_magnetic_atom": 0}]}, "ground_state": {"method": "r²SCAN", "program": "dft", "energy_above_hull_meV_per_atom": 59}, "notes_on_the_results": {"notes": ["By their coarse meshes of k-points, the list's energies can be several meV off.", "Spins are parallel out to 2.78 Å, and opposed in all of the Fe3–Fe4 pairs at 2.81 Å and in none at 2.83 Å. The spins form (101) layers 1.6 to 2.5 Å apart, two up and two down.", "This is the lowest state found from 39 collinear starts. The list's distances and energies, per Fe, are from rougher runs with fewer k-points, on the structure relaxed from parallel spins. With the two compared states relaxed and with the full k-points, this state lies 68 meV per Fe below parallel spins. The list leaves out further states, from −38 up."]}}